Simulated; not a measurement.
{"title": "Diffusion of Mg through V₂N, by V vacancies", "series": ["Guests in V₂N, on the V site", "Mg in conducting nitrides, on a metal's site"], "method": "Plane-wave PAW DFT in our DFT code, in a neutral periodic cell of the ideal crystal, of fixed size, at 0 K, with no zero-point energy or spin–orbit coupling. The learned potential PET-MAD-S 1.6 proposed starting structures, and gives none of the values. r²SCAN relaxed them with quicker settings: a 2×2×2 k-mesh, a smearing of 0.2 eV, coarser grids, larger cores for a host's late metals, and plane waves that fade out around 390 eV. r²SCAN's energies are single points at those structures, on a 6×6×6 mesh (interpolated from a coarser one) with that cutoff at 510 eV and a search for lower electronic and magnetic states, and are extrapolated from a smearing of 0.1 eV to none. PBEsol, RPBE and optB86b-vdW gave single points on the coarse mesh, with spin only where r²SCAN has moments and with those structures stretched to each one's own lattice, and take r²SCAN's correction for the mesh.", "search": "The potential found 23 forms and tried 80 paths between them. r²SCAN then made 19 relaxations, screened the saddles that could matter by single points, and made 18 climbing-image elastic bands, from bent starts. No saddle's vibrations were calculated. The search allows one vacancy, within 5.0 Å of the guest, and at most one host atom on a wrong site, so it leaves out clusters of vacancies. This is diffusion through the perfect lattice, while in a real film grain boundaries are often much faster.", "definitions": "The migration barrier is the highest saddle of the lowest path found on which the guest can travel without end, over the defect's lowest form. The pair has to travel as a whole, so the vacancy must also get round the guest, or leave it and come back. A binding energy is positive where the two attract. The activation energies are the highest saddle over the lone guest on its site, with and without the cost of making the vacancy, and hold at low temperature while few guests are paired. But where a vacancy costs less than the binding energy, most guests on these sites are paired in equilibrium, so the one with equilibrium vacancies counts from the pair, and equals the migration barrier. Clusters aren't allowed for. A guest that prefers another sort of site has to pay that difference too. A removed host atom goes to a reservoir at either of two limits. Each is where the host meets that pure element (body-centred cubic V; N₂ gas) or, if that comes first, where the other element's vacancies cost nothing. Each method has its own limits, which are named as in r²SCAN. These are outer bounds, which ignore antisites, the host's other compounds and any that the guest would form. A relaxation volume is by how much the defect would swell the crystal at a fixed shape (which the bulk modulus also assumes), and directions are on the conventional cell's three axes.", "known_errors": "Against measurements, the main method's activation energies with equilibrium vacancies, taken at a pure element's chemical potential or midway between the two and not at these records' narrower limits, were 51% off on average (2.25 eV, and at worst 101% too high, for Mo in MoSi₂) for 10 cases in TiC, ZrC, NbC, NiAl, MoSi₂, TiSi₂, CoSi₂ and TiN, and 9 were too high. That misses our mark for the values. The other functionals erred alike. The cell's size and the search's limits explain a part. The rest, which wasn't tested, is probably that real samples are off stoichiometry, and diffuse by clusters of defects or along boundaries. So diffusion in a real film may be many decades faster. The barrier wasn't checked apart from the other terms. In tests, a final mesh 1.6 times as dense moved 9 barriers by 0.01 eV on average (0.4% of their size, and 0.03 eV at most), and 21 vacancies' formation energies by 0.03 eV on average (1.4% of their size, and 0.13 eV at most). Cells of twice the size moved 14 barriers by 0.09 eV on average (3.0% of their size, and 0.39 eV at most), and 12 vacancies' formation energies by 0.07 eV on average (2.3% of their size, and 0.29 eV at most). VASP in our DFT code's place moved 7 barriers by 0.01 eV on average (0.3% of their size, and 0.02 eV at most), and 4 vacancies' formation energies by 0.01 eV on average (0.3% of their size, and 0.02 eV at most). The search can miss a lower path or form. Of 53 routes that a test searched again, twice as hard and with other potentials, 4 ended with a saddle or a resting form over 0.1 eV lower, and 2 with one that much higher, by up to 23% of the barrier. Binding energies are less sure in proportion. The denser mesh moved 7 of them by 0.03 eV on average (9% of their size, and 0.06 eV at most), and the larger cells moved 10 by 0.04 eV (10%, and 0.14 eV at most).", "host": {"name": "V₂N", "structure": "ε-Fe₂N type, a hexagonal metal with half its octahedral holes filled", "space_group": "P-31m (162)", "r²SCAN lattice constants, Å": [4.876, 4.876, 4.515], "r²SCAN bulk modulus, GPa": 287, "supercell": "108 sites, at least 10.75 Å from their images", "formation energy, eV per atom": {"r²SCAN": -1.1, "PBEsol": -1.12, "RPBE": -0.85, "optB86b-vdW": -1.1}, "r²SCAN mean Bader charges, e": {"V": 0.89, "N": -1.79}, "r²SCAN chemical potentials, in eV from the pure elements'": {"V-rich": {"V": 0.0, "N": -3.29}, "N-rich": {"V": -1.64, "N": 0.0}}}, "values": {"migration barrier, eV": {"r²SCAN": 2.74, "PBEsol": 2.86, "RPBE": 2.62, "optB86b-vdW": 2.72}, "vacancy's formation energy, eV": {"against pure V": {"r²SCAN": 2.77, "PBEsol": 3.0, "RPBE": 2.48, "optB86b-vdW": 2.88}, "V-rich": {"r²SCAN": 2.77, "PBEsol": 3.0, "RPBE": 2.48, "optB86b-vdW": 2.88}, "N-rich": {"r²SCAN": 1.13, "PBEsol": 1.31, "RPBE": 1.21, "optB86b-vdW": 1.23}}, "activation energy with equilibrium vacancies, eV": {"V-rich": {"r²SCAN": 5.25, "PBEsol": 5.58, "RPBE": 4.86, "optB86b-vdW": 5.32}, "N-rich": {"r²SCAN": 3.61, "PBEsol": 3.89, "RPBE": 3.59, "optB86b-vdW": 3.68}}, "binding energy of the lowest pair, eV": {"r²SCAN": 0.26, "PBEsol": 0.28, "RPBE": 0.24, "optB86b-vdW": 0.27}, "activation energy at a fixed concentration of vacancies, eV": {"r²SCAN": 2.48, "PBEsol": 2.58, "RPBE": 2.38, "optB86b-vdW": 2.45}, "r²SCAN binding energy of a pair 4.51 Å apart, partly with the quicker settings, eV": -0.01, "the path's highest hop that moves the guest": {"in which": "the guest moves 2.65 Å", "its top over the lowest pair, eV": {"r²SCAN": 1.46, "PBEsol": 1.46, "RPBE": 1.34, "optB86b-vdW": 1.39}}, "directions": "That barrier is for travel within the (0 0 1) plane or any equivalent. A vacancy that goes further than 5.0 Å from the guest wasn't tried, and might open more directions at that barrier.", "migration barrier in all three dimensions (an upper bound), eV": {"r²SCAN": 2.76, "PBEsol": 2.86, "RPBE": 2.66, "optB86b-vdW": 2.72}, "agreement": "r²SCAN, PBEsol, RPBE and optB86b-vdW put the migration barrier from 2.62 to 2.86 eV, a spread of 9% of r²SCAN's value."}, "rates": {"about": "Each is log₁₀ of a rate in s⁻¹, as ν exp(−E/kT) with that functional's energy. ν is 5.8 THz, the frequency in a sine-shaped well of the limiting hop's r²SCAN height, length and mass. That leaves out the entropy and the number of equivalent hops, which can add two or more decades, and an error of 0.1 eV is 0.75 decades at 400 °C.", "one pair's passages over the highest saddle": {"100 °C": {"r²SCAN": -24.3, "PBEsol": -25.9, "RPBE": -22.6, "optB86b-vdW": -23.9}, "400 °C": {"r²SCAN": -7.8, "PBEsol": -8.7, "RPBE": -6.9, "optB86b-vdW": -7.6}, "800 °C": {"r²SCAN": -0.1, "PBEsol": -0.7, "RPBE": 0.5, "optB86b-vdW": 0.0}}}, "the lowest form, in r²SCAN": {"form": "The guest is on a site of V, 0.06 Å from its centre. Empty site: V (2.7 Å from the guest).", "guest's nearest atoms' distances, Å": {"N": [2.02, 2.05, 2.05]}, "guest's Bader charge, e": 1.63, "guest's Bader volume, Å³": 5.1, "guest's moment, μB": 0.0, "relaxation volume, Å³": -0.4, "atoms around the guest (x y z from it, Å)": "N -0.84 1.45 1.14; N 1.64 0.02 -1.23; N -0.84 -1.41 -1.23; V 0.83 1.47 2.22; V -1.69 0.01 2.22; V 2.45 -1.38 -0.06; V -0.03 -2.81 -0.06; V 2.42 1.44 -0.07; V -2.46 -1.38 -0.07; V 0.79 -1.36 -2.36; V 0.00 2.87 -0.01; V -2.49 1.44 -0.01; V 0.85 1.43 -2.37; V -1.66 -0.02 -2.37; N 1.58 -2.74 1.04; N 1.60 2.85 -1.20; N -3.27 0.04 -1.20"}, "the highest saddle, in r²SCAN": {"on a hop in which": "an atom of V moves 2.71 Å", "that atom's nearest atoms' distances, Å": {"N": [1.9, 2.08, 2.36], "V": [2.31, 2.4]}, "guest's nearest atoms' distances, Å": {"N": [2.06, 2.06, 2.09]}, "guest's Bader charge, e": 1.64, "guest's Bader volume, Å³": 4.8, "guest's moment, μB": 0.0, "relaxation volume, Å³": 2.9, "atoms around the guest (x y z from it, Å)": "N -0.83 -1.46 -1.18; N 1.67 0.05 -1.20; N -0.81 1.58 1.11; V -1.59 0.13 2.21; V -2.47 -1.21 -0.04; V 0.85 1.51 2.17; V 0.86 -1.37 2.27; V 0.79 -1.31 -2.33; V 2.54 -1.28 -0.02; V -1.63 0.03 -2.35; V 2.46 1.50 -0.06; V -2.44 1.55 0.00; V 0.89 1.48 -2.35; V 0.05 2.94 -0.03; N 1.66 -2.65 1.06; N -3.23 0.15 -1.21"}, "path": {"about": "Energies here are r²SCAN's with the quicker settings, over form A, which is the lowest with the final ones. These hops can be repeated without end, and each round advances the guest by 2.44 Å along [1 0 0] on average.", "forms": {"A": {"energy, eV": 0.0, "form": "The guest is on a site of V, 0.06 Å from its centre. Empty site: V (2.7 Å from the guest)."}, "B": {"energy, eV": 0.19, "form": "The guest is on a site of V, 0.08 Å from its centre. Empty site: V (2.7 Å from the guest)."}, "C": {"energy, eV": 0.19, "form": "The guest is on a site of V, 0.08 Å from its centre. Empty site: V (2.7 Å from the guest)."}, "D": {"energy, eV": 0.33, "form": "The guest is on a site of V, 0.03 Å from its centre. Empty site: V (4.8 Å from the guest)."}, "E": {"energy, eV": 0.36, "form": "The guest is on a site of V, 0.04 Å from its centre. Empty site: V (4.9 Å from the guest)."}, "F": {"energy, eV": 0.28, "form": "The guest is on a site of V, 0.02 Å from its centre. Empty site: V (4.9 Å from the guest)."}, "G": {"energy, eV": 0.35, "form": "The guest is on a site of V, 0.03 Å from its centre. Empty site: V (3.9 Å from the guest)."}}, "hops": [{"from": "B", "to": "C", "in which": "the guest moves 2.65 Å", "top, eV": 1.47}, {"from": "C", "to": "D", "in which": "an atom of V moves 2.62 Å", "top, eV": 2.35}, {"from": "D", "to": "E", "in which": "an atom of V moves 2.64 Å", "top, eV": 2.51}, {"from": "E", "to": "D", "in which": "an atom of V moves 2.64 Å", "top, eV": 2.51}, {"from": "D", "to": "C", "in which": "an atom of V moves 2.62 Å", "top, eV": 2.35}, {"from": "C", "to": "F", "in which": "an atom of V moves 2.71 Å", "top, eV": 2.77}, {"from": "F", "to": "G", "in which": "an atom of V moves 2.65 Å", "top, eV": 2.53}, {"from": "G", "to": "B", "in which": "an atom of V moves 2.65 Å", "top, eV": 2.65}]}, "run_times": ["r²SCAN relaxation of the perfect supercell, in our DFT code (108 atoms): 55 s on 16 vCPUs (AMD EPYC).", "r²SCAN single points at the full cutoff, on the fine mesh with a search for lower electronic states, and on the coarse mesh, in our DFT code, 2 runs (107 to 108 atoms): 657 to 684 s each on 16 vCPUs (AMD EPYC).", "single points in PBEsol, RPBE, optB86b-vdW, in our DFT code, 2 runs (107 to 108 atoms): 103 to 105 s each on 8 vCPUs (AMD EPYC).", "relaxations of a reference crystal or molecule in each functional, in our DFT code, 8 runs (1 to 9 atoms): 6 to 49 s each on 8 vCPUs (AMD EPYC).", "a search for forms and paths with the learned potential PET-MAD-S 1.6, which only proposes structures (107 atoms): 501 s on 8 vCPUs (AMD EPYC).", "a stretch of the search for the lowest path, which is many r²SCAN relaxations and elastic bands, in our DFT code (107 atoms): 332 s on one H100.", "r²SCAN single points at the full cutoff, on the fine mesh with a search for lower electronic states, and on the coarse mesh, in our DFT code, 9 runs (107 to 108 atoms): 36 to 75 s each on one H100.", "single points in PBEsol, RPBE, optB86b-vdW, in our DFT code, 2 runs (107 to 108 atoms): 10 to 133 s each on one H100.", "a search for single sites' forms with the learned potential PET-MAD-S 1.6, which only proposes structures, 2 runs (107 to 108 atoms): 80 to 533 s each on 4 vCPUs (AMD EPYC).", "r²SCAN relaxations of one site, in our DFT code, 2 runs (107 to 108 atoms): 89 to 436 s each on 8 vCPUs (AMD EPYC, AMD EPYC 9755)."]}